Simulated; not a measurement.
{"formula": "AgTa3O8", "space_group": "P2_1/c", "property": "Bader charges", "method": {"name": "r²SCAN, with Bader's analysis of the density", "program": "our DFT code", "known_error": "In our tests on over 100 crystals, our DFT code's and VASP's mean charges of an element differed by 0.01 e in the median, and by about 0.3 e at most, in perchlorates, where our DFT code's match a calculation with all the electrons."}, "notes": ["Sites are numbered by element in the order of the structure's list, and are given only where an element's atoms differ by 0.05 e or more.", "A Bader charge is not an oxidation state: in a salt it's usually smaller, and in an alloy it also counts how the atoms share the space.", "Our own script averages the atoms' charges, and gives any maximum of the density on a bond between two like atoms of a non-metal or metalloid to those atoms.", "The values leave out spin–orbit coupling.", "The remaining notes are on the crystal's structure and ground state.", "r²SCAN puts Cu's and Ag's filled d levels too high, so such a compound's gap is typically 0.8 to 1.5 eV too narrow, and can close."], "structure": {"cell": {"a": 7.689, "b": 5.195, "c": 15.689, "beta": 107.27}, "sites": [["Ag", "4e", 0.2252, 0.2387, 0.0762], ["Ta", "4e", 0.0031, 0.7325, 0.1656], ["Ta", "4e", 0.2603, 0.736, 0.4174], ["Ta", "4e", 0.4937, 0.7393, 0.1666], ["O", "4e", 0.0264, 0.5401, 0.4022], ["O", "4e", 0.0768, 0.5955, 0.7818], ["O", "4e", 0.1445, 0.0411, 0.4415], ["O", "4e", 0.2299, 0.642, 0.1571], ["O", "4e", 0.2867, 0.0896, 0.8437], ["O", "4e", 0.3697, 0.6437, 0.5355], ["O", "4e", 0.435, 0.0603, 0.2235], ["O", "4e", 0.4508, 0.5781, 0.8901]], "relaxed_in": "r²SCAN", "starting_structure": "a calculated one from the Alexandria database"}, "values": {"mean_charges_e": {"Ag": 0.76, "Ta": 3.02, "O": -1.23}, "charges_of_unlike_sites_e": {"Ta1": 3.01, "Ta2": 3.0, "Ta3": 3.07, "O1": -1.21, "O2": -1.3, "O3": -1.21, "O4": -1.2, "O5": -1.29, "O6": -1.21, "O7": -1.2, "O8": -1.22}, "mean_basin_volumes_Å3": {"Ag": 17.2, "Ta": 9.4, "O": 13.0}}, "ground_state": {"method": "r²SCAN", "program": "our DFT code", "energy_above_hull_meV_per_atom": 14, "magnetic_order": "none"}, "run_times": {"this_property": ["Our DFT code, r²SCAN single point with Bader charges (48 atoms, 72 k-points): 41 s on 16 vCPUs (AMD EPYC)."]}}